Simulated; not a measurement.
{"film": "amorphous In–Ge oxide (In:Ge = 5:1)", "defect": "an oxygen vacancy", "series": "Oxygen vacancies in amorphous In–Ge oxide (In:Ge = 5:1), from site to site", "method": "Plane-wave PAW DFT in our DFT code, at the one k-point (¼, ¼, ¼) and at the film's own fixed lattice. r²SCAN found the structures, with the middle of a smooth cutoff at 330 eV in the searches and then at 540 eV. HSE06, DD-PBE0 and HISS are single points at those structures, at 510 eV. DD-PBE0 has 1/ε∞ = 0.26 of exact exchange, by the film's calculated ε∞, and HISS is a double range-separated hybrid. An even number of electrons was relaxed without spin, and then tested for a lower magnetic state in r²SCAN, but in the hybrids only at saddles with a narrow gap. \"HSE06, relaxed\" is no single point, but has each structure converged again in HSE06. At each charge DFT relaxed starting structures about the site, and for a full shell that stayed there a learned potential proposed more. The lowest form at the site was taken, which needn't be the lowest in the cell. Where hops were searched, it then settled, step by step, into any lower minimum that it reaches with its electrons kept, either over less than 0.2 eV or, if that minimum is no hop away, by a way no higher than its lowest hop. Values are for the settled form unless they say otherwise. A vacancy lies at that O site of the perfect film which is left over when all O are matched to those by the least movement, so it can move while trapped electrons stay on some of the same metals. An ionised one often settles at another site, and its main level then includes that move. Annealing, which wasn't done, would let an ionised one find lower sites and the glass close up further about it, and so raise its levels. Where no other start held two electrons, some moved metals or an O by 1 to 3 Å to make room for them, and how fast such a form arises is unknown. A formation energy has the Fermi level at the conduction edge, counts O from ½O₂ and H from ½H₂ at rest, and has Kumagai and Oba's correction for a charge's images. A level (q/q′) is the Fermi level at which those charges tie. Levels are counted from the same method's conduction edge in the perfect cell, with its atoms at rest, so a negative one is in the gap and a positive one in the band. That edge is at Γ, from a 2×2×2 mesh. Electrons that spread over more than a quarter of the atoms are the band's, and give no value. Atoms' shares and charges, lengths and harmonic wavenumbers are r²SCAN's. A free energy adds the ideal gas and three modes for each atom that comes or goes, and no other change in the film's vibrations or edges. To see whether the glass itself had relaxed, each full shell's form was undone, with any missing O put back in the best of up to 25 holes. A form one hop away wasn't, and may include such a gain. It's the end of one of the lowest few hops, and others may end lower. A metal counts as bonded to O and to H within 2.65 and 2.45 Å for In and 2.35 and 2.1 Å for Ge. A bond to O is broken or made if it passes that by 0.15 Å on both sides. Coordinates are in Å from the O, the vacant site, the H or the middle of two H.", "film's_making": "The film is modelled by 6 cubic and periodic cells of 155 atoms, with no surface and no hydrogen of their own. They're fully oxidised (In at +3, Ge at +4), so no cation dopes them, and they have no carriers. A learned potential cooled each from a melt, at 30 K/ps from 1,900 to 700 K, at no pressure. Its cations began mixed at random, and cells so small can't show whether they would separate. 1 more of this film's cells was dropped for beginning to crystallise. r²SCAN relaxed the cells to zero pressure, though a cube keeps a shear stress, mostly of 1 to 2 GPa, and aged them: it put a vacancy (neutral, and +2) or a proton at each O, or a hydride beside each metal atom, relaxed, undid that and relaxed again, and kept forms that were over 0.04 eV lower with no O–O or metal–metal bond. A wider search can still find lower ones. A sputtered or ALD film isn't made so, and its structure may differ.", "known_errors": "A random sample of defects was repeated, across some tens of amorphous oxides of In or Sn with various other cations. At the same structures, 34 r²SCAN levels differed in VASP by 0.03 eV, and 70 formation energies by 0.05 (root mean squares; 2 and 4% of the gap). From each method's conduction edge, 136 levels lay on average 0.53 eV higher in r²SCAN than in the RPA with G₀W₀'s edge, and 0.38 higher in HSE06 (20 and 14% of G₀W₀'s gap). DD-PBE0's and HISS's differed from the RPA's by 2 and 4% of it (root mean squares), though their gaps are 19 and 23% wider. None of those was a one-electron level, or that of a hydroxyl's own search. The following tests are of the same methods in amorphous In–Ga–Zn oxides, and not in this film. At 34 sites r²SCAN's search was repeated with twice the effort and another seed. Of their 60 forms, 49 kept their energy within 0.05 eV. Seven came out lower, by up to 0.4 eV (about 30% of r²SCAN's gap), and four higher, by up to 0.75. Forms in five compositions were relaxed again in cells eight times as large, in r²SCAN at the lower cutoff and with no new search. Some bare vacancies then gave their electrons to the band, and fell by 0.4 to 1.5 eV (30% of r²SCAN's gap or more), so the small cell can hold forms that a film wouldn't. They were all three neutral ones whose filled level lay within 0.3 eV of the conduction edge, three of 13 from there to 0.7, and seven of nine at +1 within 0.6, but none of 13 deeper forms. With electrons kept at the defect, 39 levels moved by 0.05 eV (root mean square; 4% of that gap), and 81 formation energies by 0.06, but 20 others, in which more than five atoms move over 0.5 Å, by 0.18 (15%). Where the ionised vacancy barely stays at its site, how far it settles depends on the search. ", "lab_check": "Nothing that this method gives for defects in this film has been checked against measurements. Against six measured amorphous oxides with Sn or Mg, HSE06's gaps were on average 31% too narrow, and HISS's and DD-PBE0's 12 and 15% off (root mean squares). What follows is of the same method in oxides of In, Ga and Zn alone. We found no measured thermodynamic level or formation energy of this defect in an amorphous film, so those and their trends with composition are unchecked. In crystalline ZnO, each method makes the vacancy deep, with no stable +1 charge, as is observed. Its filled level's depth there was 32% (1.0 eV) less than its absorption peak's energy in HSE06, which misses our bar of 0.8 eV, and 9 to 11% less in DD-PBE0 and HISS. With no bar set, 53 neutral vacancies' filled levels in amorphous InGaZnO₄ were compared with the mean optical depths of states in two sorts of transistor, which were put down to vacancies only by comparison with DFT. On average HSE06's were 17 and 31% too shallow, DD-PBE0's 36 and 13% too deep, and HISS's within 15%. HSE06's gap of amorphous InGaZnO₄ is 21% under measured ones, and DD-PBE0's and HISS's are 8 to 9% over.", "cell": {"atoms": "In50 Ge10 O95", "side_Å": 12.72, "film's_density_g/cm³": 6.45}, "site": "cell 2, site 104 (In4), an O that was chosen at random, apart from its cell's others", "that_O_in_the_perfect_film": {"its_metals_(and_how_many_O_each_has)": "In at 2.09 Å (5 O), In at 2.13 Å (6 O), In at 2.21 Å (6 O), In at 2.49 Å (5 O)", "Bader_charge_e": -1.3, "electron's_potential_energy_over_the_mean_at_O_eV": 0.33, "atoms_within_3.5_Å_xyz": "O 0.00 0.00 0.00; In 0.31 -0.47 2.01; In 0.21 0.99 -1.87; In -2.16 -0.47 -0.09; In 0.41 -2.31 -0.82; O 0.63 -1.06 -2.42; O -1.73 -0.97 1.92; O 0.99 -2.35 1.16; O -1.97 0.15 -2.22; O -1.68 -2.48 -0.82; O 0.68 1.56 2.77; O -3.05 1.44 -0.03; O 2.33 1.96 -1.47; O 0.81 3.30 0.78"}, "cell's_gap_eV": {"r²SCAN": 1.2, "HSE06": 2.17, "DD-PBE0": 2.95, "HISS": 3.1, "HSE06, relaxed": 2.23}, "calculated_static_permittivity_in_the_correction": 15.0, "charges": [{"charge": "+2", "starting_structures": "27, of which 3 went to another place or bonding", "film's_change": {"furthest_move": "O by 1.52 Å", "move_over_0.5_Å": "4 O, 3 In and 1 Ge", "bonds_broken": "6 In–O", "bonds_made": "6 In–O"}, "atoms_within_3.5_Å_xyz": "In 0.24 1.11 -1.99; O 0.87 -1.96 1.04; O 0.68 -0.93 -2.09; In -2.34 -0.51 -0.08; In 0.09 -0.62 2.58; In 0.32 -2.59 -0.89; O -1.81 -0.95 1.87; O -1.89 0.17 -2.09; O -1.76 -2.43 -0.74; O 0.65 1.46 2.76; O 0.71 3.11 0.72; O 2.29 1.89 -1.47; O -3.08 1.44 0.01", "formation_energy_eV": {"r²SCAN": 2.74, "HSE06": 2.82, "DD-PBE0": 3.51, "HISS": 3.8, "HSE06, relaxed": 2.86}, "of_which_the_images'_correction_in_r²SCAN_eV": 0.29, "a_lower_form_one_hop_away": {"hop": "the vacancy moves", "barrier_in_r²SCAN_eV": 0.56, "formation_energy_eV": {"r²SCAN": 1.09, "HSE06": 1.13, "DD-PBE0": 1.82, "HISS": 2.04, "HSE06, relaxed": 1.18}, "notes": ["This site's list of hops leaves it out, as its search keeps only one for each place and each highest saddle.", "As an exception, this one was undone too, in r²SCAN at the lower cutoff, which showed no gain of the film's own of over 0.05 eV."]}}, {"charge": "+1", "starting_structures": "4, of which 4 gave electrons to the conduction band", "no_form": "r²SCAN found none here, and the hybrids weren't tried."}, {"charge": "0", "starting_structures": "33, of which 1 gave electrons to the conduction band", "trapped_electrons": {"of_the_highest_filled_level": "In with 4 O has 24% (and gains 0.66 e), In with 5 O has 11% (and gains 0.32 e)", "closest_of_those_metals": "In–In at 3.66 Å, against 4.15 in the perfect film"}, "film's_change": {"furthest_move": "In by 0.41 Å"}, "atoms_within_3.5_Å_xyz": "In 0.45 -0.32 1.67; In 0.24 0.99 -1.74; In -2.23 -0.48 -0.07; O 0.62 -1.05 -2.23; O -1.65 -0.87 1.89; O 0.97 -2.36 0.98; In 0.30 -2.68 -0.97; O -1.96 0.16 -2.14; O -1.77 -2.45 -0.79; O 0.64 1.65 2.80; O 2.34 1.95 -1.43; O -3.04 1.46 -0.01", "trapped_electrons'_Kohn–Sham_level_eV": {"r²SCAN": -0.19, "HSE06": -0.56, "DD-PBE0": -1.24, "HISS": -0.92, "HSE06, relaxed": -0.7}, "formation_energy_eV": {"r²SCAN": 3.58, "HSE06": 3.43, "DD-PBE0": 3.49, "HISS": 4.0, "HSE06, relaxed": 3.43}, "a_lower_form_one_hop_away": {"hop": "the vacancy moves", "barrier_in_r²SCAN_eV": 1.16, "formation_energy_eV": {"r²SCAN": 2.95, "HSE06": 2.76, "DD-PBE0": 2.79, "HISS": 3.15, "HSE06, relaxed": 2.75}}}], "level_(+2/0)_from_the_conduction_edge_eV": {"r²SCAN": 0.42, "HSE06": 0.31, "DD-PBE0": -0.01, "HISS": 0.1, "HSE06, relaxed": 0.28}, "that_level_with_the_lower_forms_one_hop_away_eV": {"r²SCAN": 0.93, "HSE06": 0.82, "DD-PBE0": 0.48, "HISS": 0.56, "HSE06, relaxed": 0.79}, "stable_charge_at_the_conduction_edge,_before_any_hop": {"r²SCAN": "+2", "HSE06": "+2", "DD-PBE0": "0", "HISS": "+2", "HSE06, relaxed": "+2"}, "those_methods_agree_on_it": false, "notes": ["At charge +2, the film doesn't go back once the defect is undone, but in r²SCAN stays 0.12 eV over where it began.", "At charge 0, in r²SCAN, the highest filled level lies over the conduction edge or within 0.3 eV of it, so in a larger cell the band may take its electrons.", "At charge 0, r²SCAN's search found a way under 0.2 eV high on which it gives electrons to the conduction band.", "In DD-PBE0, the other charge is the stable one after that hop."], "note_on_the_runs": "A run of rough relaxations has up to four, with the time of all and the steps of the longest.", "run_times": ["rough r²SCAN relaxations of a search, in our DFT code, 44 runs (154 to 155 atoms): 55 to 2,443 s each on 4 vCPUs (AMD EPYC, Intel Xeon).", "relaxations with a learned potential, and not DFT, 2 runs (154 atoms): 5 to 7 s each on one shared H100.", "r²SCAN relaxation and single point, in our DFT code, 5 runs (154 to 155 atoms): 171 to 526 s each on 8 vCPUs (AMD EPYC, Intel Xeon).", "single points in HSE06, DD-PBE0, HISS, with the search for lower states, in our DFT code, 4 runs (154 to 155 atoms): 40 to 60 s each on one H100.", "HSE06 relaxation and single point, in our DFT code, 4 runs (154 to 155 atoms): 21 to 33 s each on one H100.", "the molecule O₂ in each method, in our DFT code (2 atoms): 46 s on one H200.", "r²SCAN force constants by finite differences, in our DFT code (155 atoms): 250 s on 8 vCPUs (Intel Xeon).", "r²SCAN saddle search and single point, in our DFT code (154 atoms): 401 s on 8 vCPUs (AMD EPYC).", "single points in r²SCAN, HSE06, DD-PBE0, HISS, with the search for lower states, in our DFT code (155 atoms): 118 s on one H100.", "single points in HSE06, with the search for lower states, in our DFT code (155 atoms): 48 s on one H100."]}